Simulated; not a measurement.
{"series": "Capture at the levels of H_i–N_i in wurtzite AlN", "what_changes": "the charge", "about": "These values are gathered from the members' own records, and the series may have further members that aren't given here. A pair of members is compared in the methods that have both. The methods disagree on it if two put it in opposite orders, each by more than any stated margin, and it's otherwise too close to tell if one is within that margin. Signs are counted likewise. A percentage is null where the mean size is within the margin. Agreement between methods doesn't show that they're right.", "quantities": [{"quantity": "the level above the valence band, in eV", "methods_and_checks": ["DFT, in supercells of 120 to 224 sites, with the screened hybrid HSE06, r²SCAN with 1/ε∞ of exact exchange (DD-r²SCAN), the middle-range hybrid HISS and plain r²SCAN. Each has its own band edges and its own curves, along the line between the two charges' minima. A small v is a vacancy. HSE06's levels passed their lab check, missing 55 measured ones, mostly in Si, Ge and GaN, by 0.13 eV on average (10% of the gap), while HISS's and r²SCAN's failed it. HSE06's differences within a host missed by 0.14 eV, nearly their own mean size, its only three in oxides were about 0.4 eV too shallow, and no gate oxide or silicon nitride was checked."], "members": [{"member": "(+2/+1)", "note": "Its own record has further notes. It's outside the gap in r²SCAN.", "HSE06": 0.43, "DD-r²SCAN": 0.71, "HISS": 0.67, "r²SCAN": -0.08}, {"member": "(+1/0)", "note": "Its own record has further notes.", "HSE06": 1.9, "DD-r²SCAN": 2.43, "HISS": 2.37, "r²SCAN": 1.37}, {"member": "(0/-1)", "note": "-1 is never the stable charge. Its own record has further notes.", "HSE06": 5.45, "DD-r²SCAN": 5.87, "HISS": 6.06, "r²SCAN": 4.67}], "agreement": {"margin": 0.03, "all methods": {"on_each_pair's_order": {"agree": 3, "disagree": 0}}, "DD-r²SCAN against HSE06": {"on_each_member's_sign": {"agree": 3, "disagree": 0}, "on_each_pair's_order": {"agree": 3, "disagree": 0}, "mean_difference": 0.41, "mean_absolute_difference_as_percent_of_the_mean_size": 15.8, "mean_absolute_difference_in_changes_between_members_as_percent_of_their_mean_size": 5.0}, "HISS against HSE06": {"on_each_member's_sign": {"agree": 3, "disagree": 0}, "on_each_pair's_order": {"agree": 3, "disagree": 0}, "mean_difference": 0.44, "mean_absolute_difference_as_percent_of_the_mean_size": 17.0, "mean_absolute_difference_in_changes_between_members_as_percent_of_their_mean_size": 7.4}, "r²SCAN against HSE06": {"on_each_pair's_order": {"agree": 3, "disagree": 0}, "mean_difference": -0.607, "mean_absolute_difference_as_percent_of_the_mean_size": 23.4, "mean_absolute_difference_in_changes_between_members_as_percent_of_their_mean_size": 5.4}}}, {"quantity": "the mean of the two charges' relaxation energies, in eV", "methods_and_checks": ["DFT, in supercells of 120 to 224 sites, with the screened hybrid HSE06, r²SCAN with 1/ε∞ of exact exchange (DD-r²SCAN), the middle-range hybrid HISS and plain r²SCAN. Each has its own band edges and its own curves, along the line between the two charges' minima. A small v is a vacancy. These missed their lab check: 20 in HSE06, mostly in GaN, were too large by 0.17 eV on average (53% of their mean), as an offset and not a factor, though changes within a host were good to 28%."], "members": [{"member": "(+2/+1)", "note": "Its own record has further notes.", "HSE06": 1.2, "DD-r²SCAN": 1.29, "HISS": 1.42, "r²SCAN": 0.93}, {"member": "(+1/0)", "note": "Its own record has further notes.", "HSE06": 1.29, "DD-r²SCAN": 1.37, "HISS": 1.4, "r²SCAN": 1.22}, {"member": "(0/-1)", "note": "-1 is never the stable charge. Its own record has further notes. HSE06's, DD-r²SCAN's, HISS's and r²SCAN's rest on an extended curve.", "DD-r²SCAN": 3.71}]}, {"quantity": "the classical barrier to capturing a hole, in eV, where the level is in the gap and the curves give one under 2.5", "methods_and_checks": ["DFT, in supercells of 120 to 224 sites, with the screened hybrid HSE06, r²SCAN with 1/ε∞ of exact exchange (DD-r²SCAN), the middle-range hybrid HISS and plain r²SCAN. Each has its own band edges and its own curves, along the line between the two charges' minima. A small v is a vacancy. These missed their lab check: half of 16 in HSE06 were 0.12 to 2.3 eV where the measured activation energy is under 0.09, so a high one doesn't show that the real capture is slow."], "members": [{"member": "(+2/+1)", "note": "Its own record has further notes.", "DD-r²SCAN": 0.04, "HISS": 0.09}, {"member": "(+1/0)", "note": "Its own record has further notes. HSE06's, DD-r²SCAN's, HISS's and r²SCAN's rest on an extended curve.", "HSE06": 0.08, "r²SCAN": 0.0}, {"member": "(0/-1)", "note": "-1 is never the stable charge. Its own record has further notes. HSE06's is not found, as the level stops moving."}]}]}